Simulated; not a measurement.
{"formula": "Bi3InO7", "space_group": "C222_1", "property": "quasiparticle band gap", "method": {"name": "G₀W₀ from HSE06, without phonons or spin–orbit coupling", "program": "dft", "known_error": "In our tests on nine simple compounds of Tl, Pb or Bi, G₀W₀ from r²SCAN was 0.7 eV too wide on average without spin–orbit coupling, and a start from HSE06 adds about 0.25 eV."}, "notes": ["Spin–orbit coupling on Bi and In can narrow the gap by tenths of an eV or more where their p or d states form a band edge, above all a degenerate one.", "The DFT code gives the quasiparticle levels, and our own scripts extrapolate them in plane waves and k-points and interpolate them onto a denser mesh of k-points.", "Coordinates of k are in the reciprocal axes of the conventional cell."], "caution": "Some of these results are doubtful; see the notes after them.", "structure": {"cell": {"a": 7.806, "b": 10.663, "c": 7.648}, "sites": [["Bi", "4a", 0.0421, 0, 0], ["Bi", "8c", 0.231, 0.2653, 0.765], ["In", "4a", 0.5083, 0, 0], ["O", "4b", 0, 0.1488, 0.25], ["O", "4b", 0, 0.5913, 0.25], ["O", "4b", 0, 0.8502, 0.25], ["O", "8c", 0.1988, 0.357, 0.04], ["O", "8c", 0.2182, 0.3849, 0.4471]], "relaxed_in": "r²SCAN", "starting_structure": "a calculated one from the Alexandria database"}, "values": {"band_gap_eV": 0.52, "gap_type": "indirect", "valence_top_at": "Γ", "conduction_bottom_at": "near k = (0.6, 0.02, 0.42)", "least_direct_gap_eV": 0.62, "least_direct_gap_at": "near k = (0.58, 0.06, 0.44)", "numerical_error_eV": 0.06, "quasiparticle_weight_at_valence_top": 0.66, "quasiparticle_weight_at_conduction_bottom": 0.67, "gap_between_the_same_states_in_HSE06_eV": 0.37, "gap_between_the_same_states_with_bare_exchange_eV": 3.4, "band_gap_with_spin_orbit_eV": null}, "ground_state": {"method": "r²SCAN", "program": "dft", "energy_above_hull_meV_per_atom": 87, "band_gap_eV": 0.22, "band_gap_with_spin_orbit_eV": 0.23, "magnetic_order": "none"}, "notes_on_the_results": {"notes": ["On 27 k-points, with the screening and the empty bands cut off at 100 eV, G₀W₀'s gap is an unconverged 0.51 eV. Extrapolating the mesh, from 8 and 27 points, changes that by +0.03 eV. Extrapolating the basis, by runs with harder PAW files and cutoffs of up to 260 eV on a coarser mesh, and by a remainder that is fitted to higher cutoffs in small cells, changes it by −0.03 eV. An edge lies between the mesh's points, where the correction is interpolated. The numerical error is about ±0.06 eV, mostly from the basis.", "The gap with spin–orbit coupling isn't given as a value. The coupling leaves r²SCAN with a least direct gap of 0.31 eV, too narrow to rule out an inversion of the bands. Adding its shifts all the same would leave 0.53 eV, which may be far out. If the bands are inverted, the shifts go to the wrong states, and that figure is too wide by about twice r²SCAN's inverted gap.", "The remaining notes are on the crystal's structure and ground state.", "The crystal lies 87 meV per atom above another structure of this formula, one from our own calculations in space group Ima2."]}, "run_times": {"this_property": ["G₀W₀@HSE06 quasiparticle energies with their ground state, 2 runs (22 atoms, 823 bands, 100 eV screening cutoff): 75 s (2 k-points) and 3.6 min (8 k-points) on 4 vCPUs (Intel Xeon).", "G₀W₀@HSE06 quasiparticle energies with their ground state, 4 runs (22 atoms): from 53 s (2 k-points, 910 bands, 105 eV screening cutoff) to 4.9 min (3×3×3 k-mesh, 823 bands, 100 eV screening cutoff) on 16 vCPUs (Intel Xeon), summing to 9.1 min.", "r²SCAN single point with band energies, 3 runs (22 atoms): from 34 s (48 k-points, bands at 9 k-points) to 55 s (72 k-points, bands at 4 k-points) on 4 vCPUs (Intel Xeon), summing to 2.2 min.", "r²SCAN+SOC single point with band energies, 2 runs (22 atoms, 48 k-points): 38 s (bands at 9 k-points) and 65 s (with a search for the band edges over many further k-points) on 16 vCPUs (Intel Xeon).", "Together these used 3.3 vCPU-hours."]}}